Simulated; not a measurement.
{"formula": "LaScSb2", "space_group": "R-3m", "property": "Bader charges", "method": {"name": "r²SCAN+rVV10, with Bader's analysis of the density", "program": "our DFT code", "known_error": "In our tests on over 100 crystals, our DFT code's and VASP's mean charges of an element differed by 0.01 e in the median, and by about 0.3 e at most, in perchlorates, where our DFT code's match a calculation with all the electrons."}, "notes": ["A Bader charge is not an oxidation state: in a salt it's usually smaller, and in an alloy it also counts how the atoms share the space.", "Our own script averages the atoms' charges, and gives any maximum of the density on a bond between two like atoms of a non-metal or metalloid to those atoms.", "Electrons between the atoms, as in an electride, count as an atom's unless the density has a maximum there.", "The values leave out spin–orbit coupling."], "values": {"mean_charges_e": {"La": 1.55, "Sc": 1.6, "Sb": -1.57}, "mean_basin_volumes_Å3": {"La": 23.8, "Sc": 12.7, "Sb": 41.2}}, "structure": {"cell": {"a": 4.396, "c": 21.336}, "sites": [["La", "3a", 0, 0, 0], ["Sc", "3b", 0, 0, 0.5], ["Sb", "6c", 0, 0, 0.2405]], "relaxed_in": "r²SCAN+rVV10", "starting_structure": "a calculated one from the Alexandria database"}, "ground_state": {"method": "r²SCAN+rVV10", "program": "our DFT code", "energy_above_hull_meV_per_atom": 30, "magnetic_order": "none"}, "run_times": {"this_property": ["Our DFT code, r²SCAN+rVV10 single point with Bader charges (4 atoms, 2,048 k-points): 22 s on 4 vCPUs (AMD EPYC)."]}}